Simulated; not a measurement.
{"formula": "Sc2Zr2Ir3", "space_group": "R-3m", "property": "Bader charges", "method": {"name": "r²SCAN, with Bader's analysis of the density", "program": "our DFT code", "known_error": "In our tests on over 100 crystals, our DFT code's and VASP's mean charges of an element differed by 0.01 e in the median, and by about 0.3 e at most, in perchlorates, where our DFT code's match a calculation with all the electrons."}, "notes": ["Sites are numbered by element in the order of the structure's list, and are given only where an element's atoms differ by 0.05 e or more.", "A Bader charge is not an oxidation state: in a salt it's usually smaller, and in an alloy it also counts how the atoms share the space.", "Our own script averages the atoms' charges, and gives any maximum of the density on a bond between two like atoms of a non-metal or metalloid to those atoms.", "Electrons between the atoms, as in an electride, count as an atom's unless the density has a maximum there.", "The values leave out spin–orbit coupling."], "values": {"mean_charges_e": {"Sc": 1.56, "Zr": 1.71, "Ir": -2.18}, "charges_of_unlike_sites_e": {"Ir1": -1.67, "Ir2": -2.44}, "mean_basin_volumes_Å3": {"Sc": 11.7, "Zr": 13.3, "Ir": 28.3}}, "structure": {"cell": {"a": 4.574, "c": 22.325}, "sites": [["Sc", "6c", 0, 0, 0.1294], ["Zr", "6c", 0, 0, 0.3802], ["Ir", "3a", 0, 0, 0], ["Ir", "6c", 0, 0, 0.2536]], "relaxed_in": "r²SCAN", "starting_structure": "a calculated one from the Alexandria database"}, "ground_state": {"method": "r²SCAN", "program": "our DFT code", "energy_above_hull_meV_per_atom": 0, "magnetic_order": "none"}, "run_times": {"this_property": ["Our DFT code, r²SCAN single point with Bader charges (7 atoms, 864 k-points): 19 s on 4 vCPUs (AMD EPYC)."]}}